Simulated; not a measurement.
{"material": "monolayer SnS on Cd(0001)", "family": "contacts to monolayer semiconductors", "design": {"channel": "SnS", "contact": "Cd", "face": null}, "system": "monolayer SnS on Cd(0001)", "channel": "SnS", "contact": "Cd", "contact_structure": "hcp", "contact_face": "(0001)", "method": "One unstrained sheet on a slab of the contact, relaxed in r²SCAN+rVV10 by our DFT code, with 0.1 eV of Gaussian smearing, from a structure that the learned potential PET-MAD had chosen and relaxed. The free sheet's HSE06 band edges, with spin–orbit shifts from r²SCAN in VASP, are placed by the electrostatic potential at the sheet's innermost atoms. The values are the cells' weighted mean.", "check_against_measurements": {"summary": "Against published spectra of 18 monolayers on clean conductors (such as those of Bruix et al.), hole barriers were 0.20 eV off (root mean square, and 0.64 at worst), and the change from one channel to another 0.13 eV off, while three monolayer transistors' electron barriers (Xing et al. and Liu et al.) were 0.16 to 0.63 eV under the calculated ones. The change from one contact to another is much less sure: in those spectra it was 0.23 eV off, no better than predicting no change (0.20), and in devices, mostly of thicker flakes that were calculated as one sheet, it was 0.34 eV off against 0.42, a gain that rests on one laboratory's series, with only 5 of 14 large calculated changes measured at half their size or more. One more measured contact gave no result, as its relaxation didn't settle. A later comparison, with one spectrum each of MoSSe, WSSe, PtTe₂, phosphorene, arsenene and PbI₂ (such as that of Sakano et al.), was worse: their hole barriers were 0.38 eV off (0.73 for phosphorene), and a change of channel 0.41 eV, against 0.73 for predicting none. Beyond those, only the dichalcogenides of Mo and W, PtSe₂, InSe and GaSe were compared. The other properties, the metallic compounds and most of the other contacts weren't.", "properties": {"electron barrier": {"bar": "missed, with an error of 0.23 eV in a change of contact in spectra, against 0.20 for predicting no change, though it met the bar in devices and, over all the spectra, for a change of channel", "least_change_taken_as_resolved": "0.45 eV"}, "hole barrier": {"bar": "missed, with an error of 0.23 eV in a change of contact in spectra, against 0.20 for predicting no change, though it met the bar in devices and, over all the spectra, for a change of channel", "least_change_taken_as_resolved": "0.45 eV"}}, "failed": {"a barrier's change between two contacts, against spectra": "an error in a change of 0.23 eV, against a bar of 0.40 and 0.20 for predicting no change, though it beat that against devices"}}, "limits": "This is an ideal, clean and static contact to an undoped sheet, unlike a metal that is evaporated straight onto one. The free sheet's edges are moved rigidly, which leaves out the contact's screening of the gap and the mixing of their states. Barriers read from transistors can be far lower. Only pure Fe, Co and Ni have spin, and no charge density wave is looked for, though a contact's free top layer can relax into one. The sheet can shift one thin slab's work function by up to about 0.3 eV.", "definitions": "The electron barrier is the sheet's conduction edge less the Fermi level, and the hole barrier the Fermi level less its valence edge. The spacing is between the two facing planes of atoms. The work of separation parts the two without letting either relax.", "free_sheet": {"structure": "puckered", "lattice_A": [3.959, 4.351], "ionisation_energy_eV": 5.134, "electron_affinity_eV": 2.996}, "values": {"electron_barrier_eV": 0.753, "hole_barrier_eV": 1.385, "work_function_of_slab_underside_eV": 3.931, "vacuum_level_change_on_adding_sheet_eV": -0.08, "rigid_work_of_separation_J_per_m2": 0.504, "spacing_between_outer_planes_A": 3.18}, "cells": [{"contact_thickness": "4 planes", "contact_strains": [0.0342, -0.0159], "area_A2": 68.9, "weight": 0.5, "values": {"electron_barrier_eV": 0.777, "hole_barrier_eV": 1.36, "work_function_of_slab_underside_eV": 3.962, "vacuum_level_change_on_adding_sheet_eV": -0.091, "rigid_work_of_separation_J_per_m2": 0.49, "spacing_between_outer_planes_A": 3.183}, "largest_force_eV_per_A": 0.022, "structure_from_learned_potential": {"cell_A": [[0.0, 8.701, 0.0], [-7.919, -4.351, 0.0], [0.0, 0.0, 28.688]], "symbols": ["Sn", "Sn", "S", "S", "Sn", "Sn", "S", "S", "Sn", "Sn", "S", "S", "Sn", "Sn", "S", "S", "Cd", "Cd", "Cd", "Cd", "Cd", "Cd", "Cd", "Cd", "Cd", "Cd", "Cd", "Cd", "Cd", "Cd", "Cd", "Cd", "Cd", "Cd", "Cd", "Cd", "Cd", "Cd", "Cd", "Cd", "Cd", "Cd", "Cd", "Cd", "Cd", "Cd", "Cd", "Cd", "Cd", "Cd", "Cd", "Cd"], "positions_A": [[-4.539, 0.14, 18.748], [-2.551, 2.34, 21.645], [-4.524, 0.572, 21.306], [-2.552, 2.72, 19.05], [-4.532, 4.502, 18.748], [-2.553, 6.688, 21.658], [-4.532, 4.932, 21.303], [-2.551, 7.076, 19.072], [-0.554, 0.14, 18.755], [1.402, 2.338, 21.688], [-0.572, 0.578, 21.309], [1.39, 2.722, 19.117], [-0.566, 4.489, 18.735], [1.413, 6.679, 21.684], [-0.57, 4.93, 21.285], [1.431, 7.075, 19.118], [0.047, 5.774, 15.802], [-2.596, 4.327, 15.446], [0.066, 2.872, 15.465], [-5.255, 2.876, 15.473], [-2.592, 1.443, 15.616], [0.043, -0.021, 15.632], [-5.224, -0.019, 15.614], [-2.59, 7.217, 15.628], [-5.231, 5.776, 15.806], [-7.039, 0.0, 12.707], [-1.76, 2.9, 12.707], [-7.039, -2.9, 12.707], [-4.399, 1.45, 12.707], [-1.76, 0.0, 12.707], [-7.039, 2.9, 12.707], [-4.399, -1.45, 12.707], [-1.76, 5.801, 12.707], [-4.399, 4.351, 12.707], [0.0, 5.801, 9.881], [-2.64, 4.351, 9.881], [0.0, 2.9, 9.881], [-5.279, 2.9, 9.881], [-2.64, 1.45, 9.881], [0.0, 0.0, 9.881], [-5.279, 0.0, 9.881], [-2.64, 7.251, 9.881], [-5.279, 5.801, 9.881], [-7.039, 0.0, 7.0], [-1.76, 2.9, 7.0], [-7.039, -2.9, 7.0], [-4.399, 1.45, 7.0], [-1.76, 0.0, 7.0], [-7.039, 2.9, 7.0], [-4.399, -1.45, 7.0], [-1.76, 5.801, 7.0], [-4.399, 4.351, 7.0]]}, "structure_after_dft": {"cell_A": [[0.0, 8.701, 0.0], [-7.919, -4.351, 0.0], [0.0, 0.0, 28.688]], "symbols": ["Sn", "Sn", "S", "S", "Sn", "Sn", "S", "S", "Sn", "Sn", "S", "S", "Sn", "Sn", "S", "S", "Cd", "Cd", "Cd", "Cd", "Cd", "Cd", "Cd", "Cd", "Cd", "Cd", "Cd", "Cd", "Cd", "Cd", "Cd", "Cd", "Cd", "Cd", "Cd", "Cd", "Cd", "Cd", "Cd", "Cd", "Cd", "Cd", "Cd", "Cd", "Cd", "Cd", "Cd", "Cd", "Cd", "Cd", "Cd", "Cd"], "positions_A": [[-4.568, 0.15, 18.69], [-2.551, 2.336, 21.565], [-4.529, 0.57, 21.249], [-2.554, 2.731, 18.992], [-4.539, 4.524, 18.694], [-2.551, 6.706, 21.577], [-4.522, 4.943, 21.258], [-2.552, 7.106, 18.991], [-0.538, 0.147, 18.684], [1.4, 2.327, 21.618], [-0.572, 0.57, 21.241], [1.381, 2.728, 19.06], [-0.568, 4.518, 18.685], [1.412, 6.678, 21.617], [-0.58, 4.942, 21.247], [1.435, 7.079, 19.058], [0.062, 5.793, 15.568], [-2.584, 4.345, 15.396], [0.073, 2.891, 15.42], [-5.235, 2.891, 15.426], [-2.581, 1.457, 15.48], [0.055, -0.003, 15.526], [-5.21, -0.002, 15.53], [-2.576, 7.235, 15.621], [-5.22, 5.794, 15.579], [-7.039, 0.0, 12.694], [-1.76, 2.9, 12.694], [-7.039, -2.9, 12.694], [-4.399, 1.45, 12.694], [-1.76, 0.0, 12.694], [-7.039, 2.9, 12.694], [-4.399, -1.45, 12.694], [-1.76, 5.801, 12.694], [-4.399, 4.351, 12.694], [0.0, 5.801, 9.955], [-2.64, 4.351, 9.955], [0.0, 2.9, 9.955], [-5.279, 2.9, 9.955], [-2.64, 1.45, 9.955], [0.0, 0.0, 9.955], [-5.279, 0.0, 9.955], [-2.64, 7.251, 9.955], [-5.279, 5.801, 9.955], [-7.039, 0.0, 7.157], [-1.76, 2.9, 7.157], [-7.039, -2.9, 7.157], [-4.399, 1.45, 7.157], [-1.76, 0.0, 7.157], [-7.039, 2.9, 7.157], [-4.399, -1.45, 7.157], [-1.76, 5.801, 7.157], [-4.399, 4.351, 7.157]]}}, {"contact_thickness": "5 planes", "contact_strains": [0.0342, -0.0159], "area_A2": 68.9, "weight": 0.5, "values": {"electron_barrier_eV": 0.728, "hole_barrier_eV": 1.41, "work_function_of_slab_underside_eV": 3.9, "vacuum_level_change_on_adding_sheet_eV": -0.068, "rigid_work_of_separation_J_per_m2": 0.518, "spacing_between_outer_planes_A": 3.177}, "largest_force_eV_per_A": 0.038, "structure_from_learned_potential": {"cell_A": [[0.0, 8.701, 0.0], [-7.919, -4.351, 0.0], [0.0, 0.0, 31.493]], "symbols": ["Sn", "Sn", "S", "S", "Sn", "Sn", "S", "S", "Sn", "Sn", "S", "S", "Sn", "Sn", "S", "S", "Cd", "Cd", "Cd", "Cd", "Cd", "Cd", "Cd", "Cd", "Cd", "Cd", "Cd", "Cd", "Cd", "Cd", "Cd", "Cd", "Cd", "Cd", "Cd", "Cd", "Cd", "Cd", "Cd", "Cd", "Cd", "Cd", "Cd", "Cd", "Cd", "Cd", "Cd", "Cd", "Cd", "Cd", "Cd", "Cd", "Cd", "Cd", "Cd", "Cd", "Cd", "Cd", "Cd", "Cd", "Cd"], "positions_A": [[-11.16, 3.062, 21.555], [-9.208, 5.247, 24.493], [-11.182, 3.493, 24.112], [-9.219, 5.64, 21.923], [-11.173, 7.404, 21.536], [-9.198, 9.597, 24.489], [-11.179, 7.848, 24.086], [-9.176, 9.991, 21.921], [-7.225, 3.065, 21.544], [-5.242, 5.254, 24.458], [-7.22, 3.498, 24.096], [-5.239, 5.651, 21.873], [-7.231, 7.414, 21.557], [-5.242, 9.609, 24.449], [-7.215, 7.842, 24.113], [-5.245, 9.99, 21.852], [0.042, 5.782, 18.267], [-2.574, 4.334, 18.621], [0.073, 2.89, 18.434], [-5.216, 2.888, 18.248], [-2.552, 1.431, 18.27], [0.068, -0.02, 18.615], [-5.212, 0.004, 18.424], [-2.577, 7.237, 18.424], [-5.213, 5.778, 18.461], [-7.039, 0.0, 15.514], [-1.76, 2.9, 15.514], [-7.039, -2.9, 15.514], [-4.399, 1.45, 15.514], [-1.76, 0.0, 15.514], [-7.039, 2.9, 15.514], [-4.399, -1.45, 15.514], [-1.76, 5.801, 15.514], [-4.399, 4.351, 15.514], [0.0, 5.801, 12.695], [-2.64, 4.351, 12.695], [0.0, 2.9, 12.695], [-5.279, 2.9, 12.695], [-2.64, 1.45, 12.695], [0.0, 0.0, 12.695], [-5.279, 0.0, 12.695], [-2.64, 7.251, 12.695], [-5.279, 5.801, 12.695], [-7.039, 0.0, 9.874], [-1.76, 2.9, 9.874], [-7.039, -2.9, 9.874], [-4.399, 1.45, 9.874], [-1.76, 0.0, 9.874], [-7.039, 2.9, 9.874], [-4.399, -1.45, 9.874], [-1.76, 5.801, 9.874], [-4.399, 4.351, 9.874], [0.0, 5.801, 7.0], [-2.64, 4.351, 7.0], [0.0, 2.9, 7.0], [-5.279, 2.9, 7.0], [-2.64, 1.45, 7.0], [0.0, 0.0, 7.0], [-5.279, 0.0, 7.0], [-2.64, 7.251, 7.0], [-5.279, 5.801, 7.0]]}, "structure_after_dft": {"cell_A": [[0.0, 8.701, 0.0], [-7.919, -4.351, 0.0], [0.0, 0.0, 31.493]], "symbols": ["Sn", "Sn", "S", "S", "Sn", "Sn", "S", "S", "Sn", "Sn", "S", "S", "Sn", "Sn", "S", "S", "Cd", "Cd", "Cd", "Cd", "Cd", "Cd", "Cd", "Cd", "Cd", "Cd", "Cd", "Cd", "Cd", "Cd", "Cd", "Cd", "Cd", "Cd", "Cd", "Cd", "Cd", "Cd", "Cd", "Cd", "Cd", "Cd", "Cd", "Cd", "Cd", "Cd", "Cd", "Cd", "Cd", "Cd", "Cd", "Cd", "Cd", "Cd", "Cd", "Cd", "Cd", "Cd", "Cd", "Cd", "Cd"], "positions_A": [[-11.146, 3.056, 21.526], [-9.21, 5.239, 24.47], [-11.18, 3.488, 24.086], [-9.225, 5.645, 21.904], [-11.175, 7.437, 21.524], [-9.191, 9.587, 24.468], [-11.188, 7.855, 24.096], [-9.174, 9.992, 21.903], [-7.229, 3.084, 21.531], [-5.239, 5.263, 24.431], [-7.212, 3.506, 24.102], [-5.239, 5.668, 21.835], [-7.257, 7.405, 21.527], [-5.24, 9.604, 24.401], [-7.217, 7.837, 24.088], [-5.241, 9.996, 21.817], [0.05, 5.795, 18.245], [-2.574, 4.343, 18.423], [0.077, 2.899, 18.387], [-5.217, 2.898, 18.211], [-2.553, 1.443, 18.258], [0.07, -0.009, 18.459], [-5.213, 0.006, 18.292], [-2.577, 7.251, 18.4], [-5.21, 5.788, 18.478], [-7.039, 0.0, 15.476], [-1.76, 2.9, 15.476], [-7.039, -2.9, 15.476], [-4.399, 1.45, 15.476], [-1.76, 0.0, 15.476], [-7.039, 2.9, 15.476], [-4.399, -1.45, 15.476], [-1.76, 5.801, 15.476], [-4.399, 4.351, 15.476], [0.0, 5.801, 12.687], [-2.64, 4.351, 12.687], [0.0, 2.9, 12.687], [-5.279, 2.9, 12.687], [-2.64, 1.45, 12.687], [0.0, 0.0, 12.687], [-5.279, 0.0, 12.687], [-2.64, 7.251, 12.687], [-5.279, 5.801, 12.687], [-7.039, 0.0, 9.924], [-1.76, 2.9, 9.924], [-7.039, -2.9, 9.924], [-4.399, 1.45, 9.924], [-1.76, 0.0, 9.924], [-7.039, 2.9, 9.924], [-4.399, -1.45, 9.924], [-1.76, 5.801, 9.924], [-4.399, 4.351, 9.924], [0.0, 5.801, 7.108], [-2.64, 4.351, 7.108], [0.0, 2.9, 7.108], [-5.279, 2.9, 7.108], [-2.64, 1.45, 7.108], [0.0, 0.0, 7.108], [-5.279, 0.0, 7.108], [-2.64, 7.251, 7.108], [-5.279, 5.801, 7.108]]}}], "run_times": ["starting structure from the learned potential PET-MAD, 2 runs (52 to 61 atoms): 36 to 37 s each on 16 vCPUs (AMD EPYC).", "r²SCAN+rVV10 relaxation in our DFT code, 2 runs (52 to 61 atoms): 229 to 443 s each on 16 vCPUs (AMD EPYC, Intel Xeon).", "r²SCAN+rVV10 single point in our DFT code, 2 runs (52 to 61 atoms): 241 to 296 s each on 16 vCPUs (AMD EPYC).", "r²SCAN+rVV10 single points on the whole and its two parts in our DFT code (52 atoms): 216 s on 16 vCPUs (Intel Xeon).", "r²SCAN+rVV10 single points on the whole and its two parts in our DFT code (61 atoms): 369 s on 16 vCPUs (Intel Xeon)."]}